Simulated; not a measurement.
{"formula": "P5N5Br10", "space_group": "P-1", "property": "relaxed structure and formation energy", "method": {"name": "r²SCAN+rVV10", "program": "dft", "known_error": "On crystals of molecules or chains in our tests, it missed measured formation enthalpies by 0.07 eV per atom and volumes by 3% on average. Its competing phases and elements may have used any of our builds. Put on one zero, their energies agreed within 0.13 meV per atom in nine of ten, but about one magnetic run in fifty ended in another state."}, "notes": ["A learned potential took the relaxation's first steps, and DFT finished it. No distortion of lower symmetry was looked for, except any that an order of spins or orbitals brings, so the crystal may be unstable against one.", "The hull is built from a list of measured and predicted phases of these elements, in the same method. Most of those were relaxed by a learned potential and then loosely by DFT, which in a few left the potential's cell as it was.", "The cohesive energy is relative to free atoms, and not to free molecules.", "A label such as P1 counts that element's sites, in the structure's order.", "In a crystal of molecules, the gap in r²SCAN+rVV10 was typically 35 to 45% narrower than by G₀W₀ in our tests."], "values": {"formation_energy_eV_per_atom": -0.407, "energy_above_hull_meV_per_atom": 0, "cohesive_energy_eV_per_atom": 3.23, "band_gap_eV": 3.71, "gap_is_direct": false, "least_direct_gap_eV": 3.74, "density_g_per_cm3": 3.33, "volume_Å3_per_atom": 25.51, "magnetic_order": "none", "dimensions_of_bonding": 0, "is_polar": false, "nearest_neighbours_Å": {"P–N": 1.57, "P–Br": 2.17}, "neighbours": {"P1, P2, P3, P4 and P5": "2 N at 1.57 to 1.58 Å (113 to 121° apart) and 2 Br at 2.17 to 2.21 Å", "N1, N2, N3, N4 and N5": "2 P at 1.57 to 1.58 Å (131 to 145° apart)", "Br1, Br2, Br3, Br4, Br5, Br6, Br7, Br8, Br9 and Br10": "1 P at 2.17 to 2.21 Å"}, "lowest_mixture_of_other_formulas": [{"formula": "P4N3Br11", "space_group": "R3", "share_of_atoms": 0.818, "formation_energy_eV_per_atom": -0.383, "structure_is_by_analogy": true}, {"formula": "P3N5", "space_group": "C2/c", "share_of_atoms": 0.182, "formation_energy_eV_per_atom": -0.464, "structure_is_from": "the Materials Project"}], "energy_above_that_mixture_meV_per_atom": -9}, "measured": ["Measured at an unlisted temperature: a = 9.352 Å, b = 10.329 Å, c = 11.888 Å, α = 101.18°, β = 112.69° and γ = 93.78° (Journal of the Chemical Society. Dalton Transactions, Inorganic Chemistry, page 1069, 1972; COD 4031177). The relaxed volume is 0.6% smaller. In the measured cell, the relaxed fractional coordinates put every atom within 0.10 Å of its measured place.", "Measured on (NPBr2)3 (Pnma): density 3.182 g/cm³ (single crystal, X-ray).", "Measured on (NPBr2)3 (Pnma): density 3.18 g/cm³ (single crystal, X-ray).", "Measured on P3N3Br6 (Pnma): density 3.182 g/cm³ (293 K).", "Measured: volume 25.67 Å³/atom (diffraction)."], "structure": {"cell": {"a": 9.321, "b": 10.341, "c": 11.844, "alpha": 101.3, "beta": 112.89, "gamma": 93.16}, "sites": [["P", "2i", 0.1139, 0.3143, 0.406], ["P", "2i", 0.1459, 0.4785, 0.2457], ["P", "2i", 0.1914, 0.0411, 0.3362], ["P", "2i", 0.3075, 0.0069, 0.1405], ["P", "2i", 0.3327, 0.2945, 0.1684], ["N", "2i", 0.1487, 0.4494, 0.372], ["N", "2i", 0.1622, 0.1892, 0.3379], ["N", "2i", 0.1879, 0.3706, 0.154], ["N", "2i", 0.2853, 0.1429, 0.1002], ["N", "2i", 0.2983, 0.9896, 0.2667], ["Br", "2i", 0.0349, 0.0922, 0.7455], ["Br", "2i", 0.0867, 0.4809, 0.8712], ["Br", "2i", 0.1355, 0.723, 0.6312], ["Br", "2i", 0.1386, 0.8555, 0.9822], ["Br", "2i", 0.2331, 0.3534, 0.6112], ["Br", "2i", 0.297, 0.6696, 0.2993], ["Br", "2i", 0.3053, 0.009, 0.5252], ["Br", "2i", 0.4696, 0.3836, 0.0796], ["Br", "2i", 0.462, 0.0473, 0.8449], ["Br", "2i", 0.4939, 0.6678, 0.6334]], "relaxed_in": "r²SCAN+rVV10", "before_relaxation": {"source": "a measured one from the Crystallography Open Database", "space_group": "P-1", "cell": {"a": 9.352, "b": 10.329, "c": 11.888, "alpha": 101.18, "beta": 112.69, "gamma": 93.78}, "sites": [["P", "2i", 0.1141, 0.3142, 0.4053], ["P", "2i", 0.1496, 0.4794, 0.2476], ["P", "2i", 0.1928, 0.0421, 0.3387], ["P", "2i", 0.3057, 0.0073, 0.1425], ["P", "2i", 0.3327, 0.2945, 0.1682], ["N", "2i", 0.1537, 0.4515, 0.3739], ["N", "2i", 0.165, 0.1897, 0.3382], ["N", "2i", 0.1919, 0.373, 0.1574], ["N", "2i", 0.283, 0.142, 0.1021], ["N", "2i", 0.3003, 0.9905, 0.2669], ["Br", "2i", 0.0332, 0.089, 0.7434], ["Br", "2i", 0.0793, 0.4796, 0.8673], ["Br", "2i", 0.1341, 0.7265, 0.6383], ["Br", "2i", 0.1372, 0.8558, 0.9871], ["Br", "2i", 0.223, 0.3516, 0.6079], ["Br", "2i", 0.3011, 0.6694, 0.3016], ["Br", "2i", 0.3037, 0.0093, 0.5247], ["Br", "2i", 0.4649, 0.3821, 0.0768], ["Br", "2i", 0.4676, 0.0472, 0.8458], ["Br", "2i", 0.4917, 0.6649, 0.6373]]}}, "notes_on_the_results": {"notes": ["Through its 2 N and 2 Br, each P shares corners with 2 P (P–N–P 131 to 145°).", "The strongest bonds, judged by their lengths, form separate P₅N₅Br₁₀ groups, and the shortest contact between those is N–Br at 3.35 Å.", "The formation energy is relative to black P (measured enthalpies usually start from red P or else from white P, which lies higher), N₂ molecules and solid Br₂.", "Another structure of this formula, a measured one (COD 2107246) in space group P4_2/n, made of separate P₄N₄Br₈ molecules, lies 1 meV per atom below the crystal, which counts as a tie, and its volume is about 6% smaller.", "The relaxed crystal is itself among the listed phases, one from the Materials Project, and the Materials Project or the COD lists a sample in its space group.", "No moments survive from a start with parallel spins.", "The band gap is indirect, from the zone-boundary point k = (0, 0.5, 0) to Γ. The least direct gap lies at a point near k = (−0.03, 0.11, 0.04). Here k is in the reciprocal axes of the conventional cell."]}, "run_times": {"relaxation_and_ground_state": ["The learned potential PET-MAD, first guess at the structure, which DFT may not use (40 atoms): 20 s on 4 vCPUs (AMD EPYC).", "r²SCAN+rVV10 single point (40 atoms, 12 k-points, spin-polarised): 40 s on 16 vCPUs (Intel Xeon).", "r²SCAN+rVV10 relaxation, 2 runs (40 atoms): 58 s (48 k-points, 2 steps) and 2.2 min (12 k-points, 10 steps) on 16 vCPUs (Intel Xeon).", "r²SCAN+rVV10 single point with band energies, 3 runs (40 atoms, 12 k-points): from 30 s (bands at 23 k-points) to 56 s (bands at 37 k-points) on 16 vCPUs (Intel Xeon), summing to 2.0 min.", "Together these used 94 vCPU-minutes."]}}